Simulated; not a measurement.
{"formula": "GeSbF5", "space_group": "P1", "property": "dielectric response", "method": {"name": "r²SCAN perturbation theory for the field, and r²SCAN+rVV10 finite displacements for the vibrations, at 0 K", "program": "dft", "known_error": "In our tests against measurements, in r²SCAN, electronic permittivities of main-group and closed-shell compounds were typically 4% too high (65 crystals), and static ones under 20 were 4% off (85, mostly measured at room temperature)."}, "notes": ["The indices and the reflectance, at normal incidence, hold well below the gap and above the vibrations, and the polarisability is by Clausius and Mossotti's relation. A single permittivity is a mean over directions, and the single index and the reflectance follow from the mean electronic permittivity. The principal indices are listed lowest first, and the birefringence is their spread.", "Tensors have x along a and y in the plane of a and b, and a Born tensor is that of the atom at its site's listed position, with a row for each direction of the field. An element's sites are numbered in the structure's order.", "The listed frequencies are harmonic, at Γ and transverse, with each degenerate set given once. Stability away from Γ wasn't calculated.", "The static permittivity is for a cell that keeps its shape, so it leaves out any part from a piezoelectric strain.", "The values leave out spin–orbit coupling.", "The remaining notes are on the crystal's structure and ground state.", "The gap of a halide in r²SCAN+rVV10 is typically 25 to 35% too narrow, by our tests.", "With spin–orbit coupling a gap in r²SCAN+rVV10 is usually too narrow, so it needn't be nearer the real one than the gap without."], "caution": "The crystal's structure or ground state is in some doubt; see the notes after the results.", "values": {"static_permittivity": 12.4, "electronic_permittivity": 2.81, "ionic_permittivity": 9.58, "refractive_index": 1.68, "principal_refractive_indices": [1.616, 1.702, 1.71], "birefringence": 0.094, "reflectance_below_the_gap": 0.064, "electronic_polarisability_Å3_per_formula_unit": 9.97, "static_permittivity_tensor": [[12.1, 1.1, 4.39], [1.1, 16.9, -1.84], [4.39, -1.84, 8.21]], "electronic_permittivity_tensor": [[2.86, 0.01, 0.1], [0.01, 2.91, 0], [0.1, 0, 2.65]], "born_charges_e": [{"site": "Ge1", "mean": 2.67, "tensor": [[2.45, -0.04, -0.25], [-0.05, 3.08, -0.14], [-0.24, -0.02, 2.48]]}, {"site": "Ge2", "mean": 2.73, "tensor": [[3.01, 0.12, 0], [-0.01, 2.69, 0.38], [0.11, 0.14, 2.5]]}, {"site": "Sb1", "mean": 3.84, "tensor": [[3.69, 0.01, 0.14], [0.05, 4.49, -0.26], [0.13, -0.35, 3.35]]}, {"site": "Sb2", "mean": 3.92, "tensor": [[4.29, 0.29, 0.56], [0.34, 3.78, 0.14], [0.41, 0.36, 3.69]]}, {"site": "F1", "mean": -1.25, "tensor": [[-1.36, 0.45, 0.66], [0.77, -1.22, -0.53], [0.71, -0.31, -1.17]]}, {"site": "F2", "mean": -1.48, "tensor": [[-2.01, -1.05, -0.87], [-0.87, -1.28, -0.3], [-0.91, -0.51, -1.15]]}, {"site": "F3", "mean": -1.13, "tensor": [[-1.21, 0.32, 0.67], [0.38, -0.93, -0.27], [0.44, -0.15, -1.25]]}, {"site": "F4", "mean": -1.51, "tensor": [[-1.67, -1.2, -0.65], [-1.18, -1.8, -0.61], [-0.71, -0.67, -1.06]]}, {"site": "F5", "mean": -1.45, "tensor": [[-0.73, -0.05, 0.18], [-0.09, -2.84, 0.72], [0.15, 0.75, -0.78]]}, {"site": "F6", "mean": -1.2, "tensor": [[-1.47, 0.44, 0.84], [0.2, -0.75, -0.1], [0.66, -0.31, -1.39]]}, {"site": "F7", "mean": -1.27, "tensor": [[-1.14, 0.04, -0.61], [-0.01, -1.14, 0.55], [-0.38, 0.36, -1.54]]}, {"site": "F8", "mean": -1.17, "tensor": [[-1.56, 0.38, 0.68], [0.43, -0.87, -0.31], [0.58, -0.2, -1.09]]}, {"site": "F9", "mean": -1.23, "tensor": [[-1.42, 0.14, -0.95], [0.15, -0.94, 0.24], [-0.76, 0.22, -1.34]]}, {"site": "F10", "mean": -1.47, "tensor": [[-0.87, 0.15, -0.38], [-0.12, -2.27, 0.49], [-0.19, 0.68, -1.26]]}], "infrared_active_frequencies_cm-1": [42, 44, 68, 83, 90, 93, 96, 106, 114, 115, 123, 126, 137, 142, 149, 154, 170, 175, 190, 191, 201, 226, 230, 235, 254, 269, 282, 292, 309, 310, 362, 381, 399, 485, 506, 532, 547, 578, 589], "permittivity_that_each_adds": [0.04, 0.13, 0.08, 0.11, 1.27, 0.08, 0.08, 0.51, 0.32, 0.08, 0.35, 0.14, 0.17, 0.58, 0.81, 0.56, 1.19, 0.81, 0.31, 0.33, 0.03, 0.03, 0.04, 0.02, 0.04, 0.06, 0.19, 0.09, 0.08, 0.19, 0.12, 0.2, 0.03, 0.16, 0.3, 0.01, 0.02, 0.01, 0.0], "other_optical_frequencies_cm-1": [], "highest_polar_longitudinal_frequency_cm-1": 613}, "structure": {"cell": {"a": 6.023, "b": 7.17, "c": 6.193, "alpha": 108.65, "beta": 95.47, "gamma": 114.74}, "sites": [["Ge", "1a", 0, 0, 0], ["Ge", "1a", 0.4404, 0.9417, 0.5485], ["Sb", "1a", 0.1802, 0.4368, 0.7548], ["Sb", "1a", 0.7216, 0.5239, 0.2638], ["F", "1a", 0.0807, 0.7967, 0.8109], ["F", "1a", 0.0995, 0.7778, 0.3207], ["F", "1a", 0.2881, 0.2669, 0.5216], ["F", "1a", 0.3529, 0.2298, 0.067], ["F", "1a", 0.3788, 0.6653, 0.6039], ["F", "1a", 0.5446, 0.8236, 0.2991], ["F", "1a", 0.6603, 0.5635, -0.0304], ["F", "1a", 0.8514, 0.3367, 0.0856], ["F", "1a", 0.875, 0.3357, 0.5156], ["F", "1a", 0.953, 0.0806, 0.7327]], "relaxed_in": "r²SCAN+rVV10", "starting_structure": "a calculated one from the Alexandria database"}, "ground_state": {"method": "r²SCAN+rVV10", "program": "dft", "energy_above_hull_meV_per_atom": 35, "magnetic_order": "none"}, "notes_on_the_results": {"notes": ["Of the 9.58 that the ions add to the mean permittivity, 1.27 comes from the vibration at 90 cm⁻¹ (kinetic energy 62% F, 24% Sb and 14% Ge), 1.19 from that at 170 cm⁻¹ (69% F, 18% Sb and 13% Ge) and 0.81 from that at 175 cm⁻¹ (76% F, 13% Ge and 11% Sb). The lowest vibration that adds 0.1 or more is at 44 cm⁻¹ (54% F, 30% Sb and 16% Ge), and adds 0.13. The polar vibrations' mean frequency, weighted by what each adds and taken over inverse squares, is 129 cm⁻¹.", "The lowest optical vibration's kinetic energy is 77% F and 13% Sb, and the highest one's 87% F and 13% Sb.", "The remaining notes are on the crystal's structure and ground state.", "The crystal's relaxation moved far from the starting structure."]}, "run_times": {"this_property": ["r²SCAN+rVV10 finite-difference Γ-point phonons with their ground state (14 atoms, 48 k-points): 3.0 min on 16 vCPUs (AMD EPYC).", "r²SCAN DFPT permittivity and Born charges with their ground state (14 atoms, 48 k-points, further k-points of its own for the field's response): 14 s on 16 vCPUs (AMD EPYC).", "Together these used 51 vCPU-minutes."]}}